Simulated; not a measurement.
{"material": "amorphous Sb₂₈Se₇₂", "nominal_atomic_percent": {"Sb": 28.0, "Se": 72.0}, "how_its_cells_were_made": "A learned potential (a NEP) cooled 6 melts of about 100 atoms (starting temperature 1200 K) at 0.7 K/ps, under 0.3 GPa, and another, PET-MAD, annealed them. VASP, in r²SCAN+rVV10 without spin, then relaxed each glass's atoms and volume at 0 K. The melts were cooled under a load, which was chosen to bring six trial glasses near their measured densities. So fast a quench leaves more disorder than a real glass has, and the composition may really crystallise or unmix.", "cells": 6, "density": {"method": "The volume that VASP's r²SCAN+rVV10 gave after the learned potential's quench.", "known_error": "It was about 4% under the measured density in 32 chalcogenide glasses and films.", "g_per_cm3": 5.0}, "thermal_conductivity": {"method": "Calculated by the harmonic theory of Allen and Feldman, in r²SCAN+rVV10 without spin, by our plane-wave PAW DFT code. That relaxed each cell's atoms again at its volume, to 0.003 eV/Å, and found its force constants by perturbation theory, at 300 eV and Γ. They were interpolated to 4×4×4 wavevectors, with the long-ranged forces of the Born charges. Those forces are left out in cells 1, 3, 5 and 6, and the levels there are smeared by 0.05 eV. A mode's diffusivity sums its couplings to the others by the heat flux, and we gave that sum's delta function a Gaussian's standard deviation of 0.32 to 0.34 meV, which is four spacings of the lower half of the modes. The modes have Bose–Einstein statistics, and the structure is frozen at every temperature. Anharmonicity, the long free paths of sound waves, any electrons' heat and a film's interfaces are left out.", "known_error": "It usually reads low, and it failed its check on changes. For about 35 chalcogenide glasses and films at room temperature, it gave a median of about 0.75 of the measured value, and 0.6 to 1.15 for eight in ten. Most bulk selenides read about 0.7, as did Ge₂Sb₂Te₅, the best-measured film, while one laboratory's films and two Te-rich glasses mostly read high. It followed the changes among bulk Ge–Ga–Se glasses, but among like tellurides it did worse than assuming none. Other temperatures are unchecked, and many such glasses soften or crystallise below 600 K.", "numerical_tests": "In tests on about ten chalcogenide cells, another k-point moved the value at 300 K by up to 4%, and the recommended 500 eV by about 1% at most. Leaving out the Born charges' forces lowered it by 2 to 6%. VASP's force constants, with our own sum, gave 7% more in one cell. Twice the atoms moved GeSe₂'s by −1 ± 3%.", "cautions": ["Some of these results are doubtful; see the notes after them."], "at_300_k_w_per_m_k": 0.155, "its_standard_error_over_the_cells": 0.002, "by_cell_at_300_k_w_per_m_k": {"1": 0.152, "2": 0.163, "3": 0.156, "4": 0.151, "5": 0.15, "6": 0.159}, "thermal_diffusivity_at_300_k_mm2_per_s": 0.117, "by_temperature_w_per_m_k": {"100 K": 0.142, "150 K": 0.15, "200 K": 0.153, "250 K": 0.154, "300 K": 0.155, "400 K": 0.156, "500 K": 0.157, "600 K": 0.157}, "notes_on_the_results": {"cautions": ["In cells 2, 4 and 6, some interpolated modes away from Γ are imaginary, and are left out.", "Cell 1: Its response to a field was very uneven, or off by over 10% by the program's estimate, so it was run again without the field.", "Cell 4: It had an imaginary mode of 2.6 cm⁻¹ at Γ, and was pushed along that and relaxed again."]}}, "minimum_thermal_conductivity": {"method": "Cahill and Pohl's formula, for comparison, with the speeds of sound from Voigt's averages of VASP's r²SCAN+rVV10 elastic constants. For those a learned potential proposed how the ions follow a strain.", "known_error": "It reads high. For about 35 chalcogenides, the value at 300 K was a median 1.3 times the measured one, and 1.1 to 2.1 for eight in ten. Such cells' Young's moduli average about 14% under the measured ones, so the speeds are probably a little low.", "longitudinal_and_transverse_speeds_km_per_s": [2.22, 1.18], "at_300_k_w_per_m_k": 0.26, "at_high_temperature_w_per_m_k": 0.26}, "thermodynamics": {"method": "Our harmonic sums over the same r²SCAN+rVV10 modes of our DFT code, at constant volume.", "known_error": "They weren't checked against measurements. They leave out anharmonicity, expansion, the glass transition and the configurational entropy.", "heat_capacity_j_per_g_k": {"100 K": 0.209, "150 K": 0.239, "200 K": 0.253, "250 K": 0.26, "300 K": 0.264, "400 K": 0.268, "500 K": 0.27, "600 K": 0.272}, "vibrational_entropy_at_300_k_j_per_k_and_mole_of_atoms": 45.0, "zero_point_energy_mev_per_atom": 22.3}, "vibrations": {"method": "Our sums over the same harmonic r²SCAN+rVV10 modes and Allen–Feldman diffusivities of our DFT code, with the cells pooled. A participation ratio is 1 where all atoms share a mode's energy equally.", "known_error": "They weren't checked against measurements. In four cells of various glasses, VASP's wavenumbers agreed within about 5 cm⁻¹ (root mean square). So small a cell describes the lowest band poorly, and overstates a localised mode's participation ratio.", "columns": ["per cent of the modes", "their mean diffusivity in mm²/s", "per cent of the conductivity at 300 K", "their mean participation ratio at Γ", "per cent of the infrared intensity at Γ, by the Born charges of cells 2 and 4"], "by_wavenumber_per_cm": {"0 to 20": [3.0, 0.473, 12.5, 0.39, 0.5], "20 to 40": [10.4, 0.27, 24.8, 0.49, 2.6], "40 to 60": [12.8, 0.188, 21.1, 0.48, 4.5], "60 to 80": [12.2, 0.141, 15.1, 0.46, 6.4], "80 to 100": [11.2, 0.102, 9.9, 0.39, 9.5], "100 to 120": [9.0, 0.071, 5.5, 0.31, 10.2], "120 to 140": [4.5, 0.04, 1.5, 0.14, 8.2], "140 to 160": [3.6, 0.031, 0.9, 0.09, 9.2], "160 to 180": [6.1, 0.047, 2.4, 0.17, 20.3], "180 to 200": [7.4, 0.048, 2.9, 0.21, 14.5], "200 to 220": [8.8, 0.035, 2.5, 0.2, 9.4], "220 to 240": [4.9, 0.016, 0.6, 0.11, 3.0], "240 to 260": [3.3, 0.004, 0.1, 0.05, 1.0], "260 to 280": [2.6, 0.003, 0.1, 0.03, 0.6], "280 to 300": [0.1, 0.0, 0.0, 0.03, 0.0], "300 to 320": [0.1, 0.0, 0.0, 0.02, 0.0]}}, "run_times": ["r²SCAN+rVV10 relaxation, perturbation theory with a field and Allen–Feldman sums in our DFT code, 3 runs (100 atoms): 1,187 to 2,611 s each on 16 vCPUs (AMD EPYC).", "r²SCAN+rVV10 relaxation, perturbation theory and Allen–Feldman sums in our DFT code, 4 runs (100 atoms): 922 to 1,065 s each on 16 vCPUs (AMD EPYC)."]}